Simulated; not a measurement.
{"formula": "Tl4CePm3S8", "space_group": "R-3m", "property": "effective masses", "method": {"name": "r²SCAN+rVV10 without spin–orbit coupling or phonons, as the bare bands' conductivity masses, averaged over each edge's carriers at 300 K", "program": "Our DFT code and BoltzTraP2 26.3.1"}, "notes": ["A carrier's mass is the harmonic mean over directions.", "The distance to the next band is the least at one k-point, among the states within 0.1 eV of the edge.", "A density-of-states mass is that of one band with both spins which would hold as many carriers.", "Spin–orbit coupling on its heavy atoms can change the masses markedly.", "Real 4f levels, which are left out, can lie within the gap, and then take the place of a band edge.", "The moments are held in their order, which a real crystal may have lost at 300 K. Another order, even of nearly the same energy, can halve or double a heavy mass.", "Values are capped at 50 mₑ. A heavier mass is only rough, and the interpolation's noise can make it far too light.", "The calculated cell is nearly 4 copies of a smaller one. That folds the bands, so the next band can be the same one, brought from another wavevector.", "The remaining notes are on the crystal's structure and ground state.", "Pm is calculated as trivalent, with its 4f electrons held in the core, so their moment and levels are left out. Its PAW file is pslibrary's, regenerated with an added f projector that was set by agreement with VASP.", "r²SCAN leaves the 4f electron of trivalent Ce at the Fermi level, which can make an insulator a metal. A partly filled 4f shell has several states in r²SCAN, and a calculation can end in one that is up to 0.1 eV per atom above the lowest.", "The ground state leaves out spin–orbit coupling, which may narrow or close its gap.", "r²SCAN+rVV10 can choose the wrong magnetic order, or give one to a crystal that really has none."], "caution": "Some of these results are doubtful; see the notes after them.", "values": {"electron_mass_mₑ": 4.3, "electron_masses_by_direction_mₑ": {"in the ab plane": 3.9, "along c": 5.0}, "electron_density_of_states_mass_mₑ": 4.3, "effective_density_of_conduction_states_at_300_K_per_cm3": 2.2e+20, "distance_to_the_next_conduction_band_of_its_spin_eV": 0.0, "distance_to_the_conduction_bottom_of_the_other_spin_eV": 0.1, "hole_mass_mₑ": "over 50", "hole_masses_by_direction_mₑ": {"in the ab plane": "over 50", "along c": "over 50"}, "hole_density_of_states_mass_mₑ": 15, "effective_density_of_valence_states_at_300_K_per_cm3": 1.5e+21, "distance_to_the_next_valence_band_of_its_spin_eV": 0.93, "distance_to_the_valence_top_of_the_other_spin_eV": 0.9}, "structure": {"cell": {"a": 8.265, "c": 22.268}, "sites": [["Tl", "3a", 0, 0, 0], ["Tl", "9e", 0.5, 0, 0], ["Ce", "3b", 0, 0, 0.5], ["Pm", "9d", 0.5, 0, 0.5], ["S", "6c", 0, 0, 0.2352], ["S", "18h", 0.1653, 0.8347, 0.0979]], "relaxed_in": "r²SCAN+rVV10", "starting_structure": "a calculated one from the Alexandria database"}, "ground_state": {"method": "r²SCAN+rVV10", "program": "our DFT code", "energy_above_hull_meV_per_atom": 0, "magnetic_order_without_the_4f_moments_of_Pm": "ferromagnetic", "kind_of_order_is_decided_in_this_method": false}, "notes_on_the_results": {"notes": ["Holes: 490 mₑ in the ab plane and 400 along c, with a harmonic mean of 460. Their density-of-states mass, that of one band with both spins which would hold as many carriers as all their valleys do, is 15.3 mₑ. At the edge's own wavevector, the next band of its spin lies 0.93 eV lower. Among the states within 0.1 eV of the edge, that vertical distance is no smaller. The other spin's edge lies about 0.90 eV lower.", "The gap of these bands, 0.87 eV, is well under HSE06's, 2.24, so their edges may be other states than the real ones, or have other shapes.", "The conduction band may be cerium's 4f, which r²SCAN misplaces.", "The remaining notes are on the crystal's structure and ground state.", "The magnetic order is undecided, since the lowest states are too close to rank with confidence.", "The magnetic order is in doubt, since the runs that ranked the orders may have filled the orbitals differently.", "Beside the open 4f shell of trivalent Ce, the gap in r²SCAN+rVV10 usually opens at the 4f levels, and one of this size was typically a third of HSE06's in our tests."], "on_the_method": {"known_error": "We have no test on magnets or on bands as narrow as its electrons' and holes', whose masses depend strongly on the functional, and whose real carriers often hop as small polarons."}}, "run_times": {"this_property": ["Our DFT code, r²SCAN+rVV10 single point with band energies, 5 runs (16 atoms, 108 k-points, spin-polarised): from 44 s (bands at 136 k-points) to 3.0 min (bands at 320 k-points) on 16 vCPUs, summing to 8.3 min.", "BoltzTraP2, band interpolation and Boltzmann transport (16 atoms, 14 bands, 246 irreducible k-points): 5 s on 4 vCPUs (AMD EPYC).", "Together these used 2.2 vCPU-hours."]}}